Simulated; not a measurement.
{"formula": "CaAu4Ga2Al", "space_group": "R-3m", "property": "Mössbauer parameters", "of": {"nucleus": "197Au"}, "method": {"name": "r²SCAN", "program": "dft", "known_error": "Those of linear gold(I) were 11 to 38% too small, and those of square-planar gold(III) up to 1.9 mm/s off, most of all where the measured one is near zero."}, "notes": ["Spin–orbit coupling is left out, which can move the gradients at and beside Au. In our tests it moved some heavy elements' by next to nothing, and Bi's in Bi₂Se₃ by over half.", "The line was fitted to shifts from −1.47 to +2.45 mm/s, so one outside that range may be further off."], "values": {"sites": {"Au1": {"isomer_shift_mm_per_s": null, "quadrupole_splitting_mm_per_s": 0.43, "Vzz_1e21_V_per_m2": 4.1, "asymmetry": 0, "Vzz_axis": "along c"}, "Au2": {"isomer_shift_mm_per_s": null, "quadrupole_splitting_mm_per_s": 1.48, "Vzz_1e21_V_per_m2": 14.0, "asymmetry": 0, "Vzz_axis": "along c (towards a neighbouring Al)"}}}, "structure": {"cell": {"a": 4.418, "c": 27.247}, "sites": [["Ca", "3a", 0, 0, 0], ["Au", "6c", 0, 0, 0.1389], ["Au", "6c", 0, 0, 0.4036], ["Ga", "6c", 0, 0, 0.2576], ["Al", "3b", 0, 0, 0.5]], "relaxed_in": "r²SCAN", "starting_structure": "a calculated one from the Alexandria database"}, "ground_state": {"method": "r²SCAN", "program": "dft", "energy_above_hull_meV_per_atom": 85, "magnetic_order": "none"}, "notes_on_the_results": {"notes": ["The parameters are for atoms at rest. Velocities are for the γ ray of 77.3 keV. The splitting has the sign of eQVzz, for the ground level's tabulated quadrupole moment Q of +547 mb (Stone, IAEA, INDC(NDS)-0833, 2021). A site's number counts its element's sites in the structure's order.", "At Au1 the isomer shift comes out as +2.20 mm/s.", "At Au2 the isomer shift comes out as +5.22 mm/s.", "By Löwdin's projections in the DFT code, Au1's d orbitals hold 9.64 electrons, and dxy + dx²−y² − (dxz + dyz)/2 − dz² is −0.05, with z along the axis of Vzz; Au2's d orbitals hold 9.60 electrons, and dxy + dx²−y² − (dxz + dyz)/2 − dz² is −0.02, with z along the axis of Vzz. These counts move charge from anions to cations, so they compare only between sites with like neighbours, and to about 0.03 electron. A positive imbalance makes Vzz more positive, but uneven p orbitals, which aren't counted, often outweigh it.", "The isomer shift is against a source in Pt, from the density at the nucleus by a straight line that is fitted to the measured shifts of 12 sites. It misses those by nearly a fifth of their range, so the shift isn't given as a value."]}, "run_times": {"this_property": ["r²SCAN single point with electric field gradients (8 atoms, 2,700 k-points): 92 s on 4 vCPUs (Intel Xeon).", "r²SCAN single point with electric field gradients on a coarser k-mesh as a check (8 atoms, 1,350 k-points): 57 s on 4 vCPUs (Intel Xeon).", "r²SCAN single point (8 atoms, 722 k-points): 29 s on 4 vCPUs (AMD EPYC).", "Together these used 12 vCPU-minutes."]}}